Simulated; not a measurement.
{"formula": "Co3Al", "space_group": "Fm-3m", "property": "plasma frequency and Fermi velocity", "method": {"name": "r²SCAN", "program": "The DFT code and BoltzTraP2 26.3.1", "known_error": "In our tests on 28 metals, its plasma frequencies missed the measured ones by 13% in the median and were mostly too high, most of all in the magnets Fe and FeSn, at 1.7 and 2.6 times the measured."}, "notes": ["BoltzTraP2 interpolated the bands from 165 irreducible k-points. The sums over the Fermi surface are at 300 K, without spin–orbit coupling. The plasma frequency is Drude's, unscreened. All electrons are taken to have one mean free path λ, which isn't calculated. Correlations that make electrons heavier are left out.", "These are the figures of the magnetic order that is given, and can change much with that order.", "The remaining notes are on the crystal's structure and ground state.", "r²SCAN puts the magnetic metals Cr, Fe and Co too low in energy beside many of their compounds, so one that has been made can seem unstable, most of all where that element is among its competing phases.", "r²SCAN can give a metal moments that are too large, or that the real one lacks, and can choose the wrong order."], "caution": "The crystal's structure or ground state is in some doubt; see the notes after the results.", "structure": {"cell": {"a": 5.656}, "sites": [["Co", "4a", 0, 0, 0], ["Co", "8c", 0.25, 0.25, 0.25], ["Al", "4b", 0.5, 0.5, 0.5]], "relaxed_in": "r²SCAN", "starting_structure": "a calculated one from the Alexandria database"}, "values": {"plasma_frequency_eV": 6.87, "rms_fermi_velocity_1e5_m_per_s": 5.41, "resistivity_times_mean_free_path_1e-16_ohm_m2": 8.22, "spin_polarisation_of_current_percent": 83}, "ground_state": {"method": "r²SCAN", "program": "dft", "energy_above_hull_meV_per_atom": 43, "magnetic_order": "ferromagnetic"}, "notes_on_the_results": {"notes": ["The mean plasma frequency is 6.57 eV for the majority spin and 2.02 eV for the minority spin, which add in squares. In these sums the two spins have 0.15 and 0.55 states per eV and atom, with root-mean-square velocities of 11.2 and 1.80 × 10⁵ m/s. With one relaxation time, the current's spin polarisation is 83%, in favour of the majority spin.", "The remaining notes are on the crystal's structure and ground state.", "Learned potentials relaxed some other structures of this formula and put them higher, and DFT didn't calculate them, so one may still be lower."]}, "run_times": {"this_property": ["r²SCAN single point with band energies, 3 runs (4 atoms, 17×17×17 k-mesh, spin-polarised): from 11 s (bands at 72 k-points) to 33 s (bands at 320 k-points) on 4 vCPUs, summing to 61 s.", "BoltzTraP2, band interpolation and Boltzmann transport, 2 runs (4 atoms, 11 bands): 20 s (165 irreducible k-points) and 22 s (72 irreducible k-points) on 4 vCPUs (AMD EPYC).", "Together these used 6.9 vCPU-minutes."]}}